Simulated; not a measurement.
{"formula": "ZnIn2Te3Se", "space_group": "P1", "property": "point defect", "of": {"defect": "Mg on In's site", "site": ["In", "1a", 0.4818, 0.5195, 0.9975]}, "method": {"name": "HSE06 supercell at one k-point, with the atoms held where r²SCAN+rVV10 left them after a search in PBEsol, and corrected for its size", "program": "VASP 6.6.1, with our DFT code for the band gap and the permittivities, and pydefect 0.10.1 for the correction"}, "notes": ["Charges from +1 to −1 were calculated, in a supercell of 49 atoms whose images lie 11.3 Å apart. There, at one mean-value k-point, away from Γ, VASP relaxed eleven defect structures with PBEsol, and then, with r²SCAN+rVV10, the best at each charge that the defect held. A relaxation stops, often at its first step in the second functional, once it is predicted to gain under 4 meV more in the first or 8 meV in the second, and that gain is counted. One that runs out of steps may have up to 50 meV left. The size correction (after Kumagai and Oba) uses a static permittivity of 11.1 to 11.8 by axis. Of two sites it is on the one that is lowest at a charge of −1, by 0.01 eV in PBEsol. Its other charges were started only there, and on another site its levels may differ.", "Only the nearest neighbours are listed, so longer bonds may be left out.", "The remaining notes are on the crystal's structure and ground state.", "The gap in r²SCAN+rVV10 is typically 20 to 30% too narrow, by our tests.", "With spin–orbit coupling a gap in r²SCAN+rVV10 is usually too narrow, so it needn't be nearer the real one than the gap without."], "caution": "Some of these results are doubtful; see the notes after them.", "values": {"host_band_gap_eV": 1.64, "stable_charges": [0, -1], "transition_levels": [{"charges": "0/-1", "above_valence_band_eV": null, "below_conduction_band_eV": null}]}, "structure": {"cell": {"a": 6.047, "b": 6.06, "c": 7.409, "alpha": 65.96, "beta": 65.98, "gamma": 89.43}, "sites": [["Zn", "1a", 0, 0, 0], ["In", "1a", 0.2355, 0.7572, 0.4841], ["In", "1a", 0.4818, 0.5195, 0.9975], ["Te", "1a", 0.393, 0.3567, 0.7263], ["Te", "1a", 0.6425, 0.1416, 0.2621], ["Te", "1a", 0.8585, 0.9348, 0.7283], ["Se", "1a", 0.0877, 0.6283, 0.247]], "relaxed_in": "r²SCAN+rVV10", "starting_structure": "a calculated one from the Open Quantum Materials Database"}, "ground_state": {"method": "r²SCAN+rVV10", "program": "our DFT code", "energy_above_hull_meV_per_atom": 9, "magnetic_order": "none"}, "notes_on_the_results": {"notes": ["VASP then ran HSE06 on two of the defect's structures and on the perfect cell, with the atoms held. Those are the states that were stable in r²SCAN or might become so, and the hybrid hasn't tested any other charge. The valence-band top is the perfect cell's highest level, moved by r²SCAN's step from its k-point to the true top, and the gap of 1.6 eV is HSE06's by our DFT code. These values leave out spin–orbit coupling, which narrows the ground state's gap by 0.21 eV.", "A carrier is widely spread in the hybrid. In so small a cell its exchange with itself and the size correction then make its level too deep, so that isn't settled. In our tests such acceptors came out 0.15 to 0.35 eV deeper than measured.", "As the Fermi level rises through the gap, the defect's charge goes from 0 to −1. (0/−1) isn't settled, and came out 0.11 eV above the valence-band top and 1.53 eV below the conduction-band bottom. No positive state was found to be stable in the gap.", "Counting from the valence-band top, the study from r²SCAN+rVV10's energies, in the same gap, has (0/−1) shallow, about 0.044 eV from the valence-band top by a hydrogen-like model.", "At a charge of −1, it has 1 Se at 2.57 Å and 3 Te at 2.78 Å, where In had 1 Se at 2.63 Å and 3 Te at 2.80 Å. At a charge of 0, with one unpaired electron, it has 1 Se at 2.57 Å and 3 Te at 2.78 to 2.81 Å, where In had 1 Se at 2.63 Å and 3 Te at 2.80 Å.", "At a charge of 0 a carrier has a wide orbital, which in so small a cell gains up to 0.08 eV too much by exchange with itself, so it may be bound that much less."], "on_the_method": {"known_error": "Only two deep acceptors' levels were checked, which were 0.06 and 0.13 eV deeper than measured."}}, "run_times": {"this_property": ["Our DFT code, r²SCAN single point, 2 runs (7 atoms): 15 s (48 k-points) and 35 s (180 k-points) on 4 vCPUs (AMD EPYC).", "Our DFT code, r²SCAN single point with band energies (7 atoms, 48 k-points, bands at 196 k-points): 14 s on 16 vCPUs (AMD EPYC).", "Our DFT code, r²SCAN single point with band energies (7 atoms, 48 k-points, bands at 22 k-points): 16 s on 4 vCPUs (AMD EPYC).", "Our DFT code, HSE06 single point with band energies (7 atoms, 100 k-points, bands at 3 k-points): 2.4 min on 32 vCPUs (Intel Xeon).", "Our DFT code, r²SCAN single point with band energies (7 atoms, 100 k-points, bands at 4 k-points): 20 s on 4 vCPUs (Intel Xeon).", "Our DFT code, r²SCAN DFPT Γ-point phonons, permittivity and Born charges with their ground state (7 atoms, 120 k-points, 448-point k-mesh for the density and further k-points of its own for the field's response): 4.7 min on 16 vCPUs (Intel Xeon).", "pydefect, finite-size charge corrections, 11 runs: 2 s each on 4 vCPUs (Intel Xeon), summing to 22 s.", "Its runs, timed or not, include those on the perfect crystal, and the semilocal search for the defect's structures."]}}